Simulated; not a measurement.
{"formula": "Ba3ZnNb2O9", "space_group": "P-3m1", "property": "point defect", "of": {"defect": "Yb on Ba's site", "site": ["Ba", "1a", 0, 0, 0]}, "method": {"name": "r²SCAN supercell at one k-point, searched from several starting structures in PBEsol, corrected for its size, and set against HSE06's band edges", "program": "VASP 6.6.1, with our DFT code for the band edges and the permittivity, and pydefect 0.10.1 for the correction", "known_error": "Levels of a 4f shell weren't checked against measurement, but in r²SCAN Eu's lay 1.1 and 2.9 eV nearer the valence band, in two crystals, than an empirical model of spectra puts them; formation energies were 0.5 eV off for Schottky and Frenkel pairs, nearly all in halides, and a like calculation of neutral oxygen vacancies was 0.8 eV off."}, "notes": ["An electron that might trap itself beside it wasn't sought. Only the nearest neighbours are listed, so longer bonds may be left out.", "The remaining notes are on the crystal's structure and ground state.", "In a wide-gap oxide of Ti, V, Nb, Ta, Mo or W, the gap in r²SCAN is typically 0 to 15% below the measured edge of absorption, by our tests."], "caution": "Some of these results are doubtful; see the notes after them.", "values": {"stable_charges": null, "transition_levels": null, "formation_energy_with_fermi_level_at_valence_band_top_eV": null, "formation_energy_with_fermi_level_in_mid_gap_eV": null}, "structure": {"cell": {"a": 5.789, "c": 7.11}, "sites": [["Ba", "1a", 0, 0, 0], ["Ba", "2d", "1/3", "2/3", 0.3352], ["Zn", "1b", 0, 0, 0.5], ["Nb", "2d", "1/3", "2/3", 0.8227], ["O", "3e", 0.5, 0, 0], ["O", "6i", 0.1722, 0.8278, 0.6757]], "relaxed_in": "r²SCAN", "starting_structure": "a calculated one from the Materials Project"}, "ground_state": {"method": "r²SCAN", "program": "our DFT code", "energy_above_hull_meV_per_atom": 0, "magnetic_order": "none"}, "notes_on_the_results": {"notes": ["Charges from +2 to −2 were calculated, in a supercell of 90 atoms whose images lie 10.0 Å apart. There, at one mean-value k-point, away from Γ, VASP relaxed 18 defect structures with PBEsol, and then, with r²SCAN, the best at each charge that the defect held. A relaxation stops, often at its first step in the second functional, once it is predicted to gain under 4 meV more in the first or 8 meV in the second, and that gain is counted. One that runs out of steps may have up to 50 meV left. The size correction (after Kumagai and Oba) uses a static permittivity of 36 to 60 by axis. Of two sites it is on the one that is lowest at a charge of 0, by 0.07 eV in PBEsol. Its other charges were started only there, and on another site its levels may differ.", "The band edges are HSE06's, by our DFT code, 4.4 eV apart. Aligned by the mean electrostatic potential, HSE06's valence-band top lies 0.75 eV below r²SCAN's, and its conduction-band bottom 0.31 eV above r²SCAN's, whose gap is 3.29 eV with the supercell's settings. Unless it is said below, a deep level stays put while those edges move, so its depth changes by that edge's shift.", "The defect's levels aren't settled, since at a charge of +2, +1, −1 and −2 a run didn't finish or didn't settle.", "The study goes on without counting those runs of the defect, so none of the numbers below is settled. That leaves no calculated state at a charge of +2, −1 and −2, though one there may be stable. It may lie far lower, so any formation energy below may be far too high, and any charge beyond those that were calculated is a guess. As the Fermi level rises through the gap, the defect's charge goes from +1 to 0. (+1/0) lies 2.86 eV above the valence-band top and 1.49 eV below the conduction-band bottom.", "At a charge of 0, it has 8 O at 2.39 to 2.93 Å, where Ba had 12 O at 2.89 Å (of which 4 O are now 3.29 to 3.34 Å away), and lies 0.5 Å off the site. At a charge of +1, with one unpaired electron and 95% of the atoms' spin on one Yb, it has 7 O at 2.23 to 2.87 Å, where Ba had 12 O at 2.89 Å (of which 5 O are now 3.28 to 3.51 Å away), and lies 0.7 Å off the site.", "Formation energy, not settled: 0.37 eV with the Fermi level in mid-gap (−1.81 eV at the valence-band top and 1.05 eV at the conduction-band bottom), under the conditions of growth that favour the defect most, with chemical potentials, counted from the elements at 0 K, of −3.91 eV for Yb and −3.53 eV for Ba, in equilibrium with elemental Zn, solid Yb₃NbO₆ (structure by analogy) and solid YbNbO₄ from the Materials Project. Where the energy is below zero, the defect would form until it had moved the Fermi level.", "At a charge of 0 the defect can capture a hole from the valence-band top, which frees 2.86 eV. Its luminescence isn't settled, since its levels aren't, so these numbers are only for information. The atoms then move, by 3.9 amu^½ Å in mass-weighted distance, and give 0.82 eV to phonons, so the emission peaks at 2.04 eV. Of that relaxation, 0.30 eV is the correction for the cell's size, mostly for the ions' polarisation beyond it. The motion and its forces are only those within the cell. By the forces that set off that motion, the phonons' mean energy is 42 meV, and so the Huang–Rhys factor is 20. That makes the band 0.44 eV wide at half its height in the cold, and 0.53 eV at 300 K. The two states' parabolas cross 1.3 eV up, which is the classical barrier to capture without light. Any error in HSE06's gap passes into these energies.", "At a charge of +2, +1, −1 and −2 at least one starting structure didn't settle, or rearranged the whole cell, and is left out. Where Yb has a partly filled d or f shell, its levels are less sure, since r²SCAN misplaces such a shell. Spin–orbit coupling is left out, though it is strong in the f shell of Yb."]}, "run_times": {"this_property": ["Our DFT code, r²SCAN single point (15 atoms, 4×4×4 k-mesh): 7 s on 4 vCPUs (AMD EPYC).", "Our DFT code, HSE06 single point with band energies (15 atoms, 36 k-points, bands at 2 k-points): 39 s on 16 vCPUs (AMD EPYC).", "Our DFT code, r²SCAN single point with band energies (15 atoms, 100 k-points, bands at 4 k-points): 12 s on 4 vCPUs (AMD EPYC).", "Our DFT code, r²SCAN DFPT Γ-point phonons, permittivity and Born charges with their ground state (15 atoms, 4×4×4 k-mesh, further k-points of its own for the field's response): 24 s on 16 vCPUs (AMD EPYC).", "pydefect, finite-size charge corrections, 9 runs: 2 to 4 s each on 4 vCPUs (AMD EPYC), summing to 26 s.", "Its runs, timed or not, include those on the perfect crystal, and any on an element, but not those behind its hull of competing phases."]}}